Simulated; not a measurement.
{"series": "Ni(CH3C(O)CHC(CH2)O)* → Ni* + CH3C(O)CHC(CH2)O*, on the clean faces of conductors", "what_changes": "the face", "about": "These values are gathered from the members' own records, and the series may have further members that aren't given here. A pair of members is compared in the methods that have both. The methods disagree on it if two put it in opposite orders, each by more than any stated margin, and it's otherwise too close to tell if one is within that margin. Signs are counted likewise. A percentage is null where the mean size is within the margin. Agreement between methods doesn't show that they're right.", "quantities": [{"quantity": "the reaction's energy, in eV", "methods_and_checks": ["Plane-wave PAW DFT. rev-vdW-DF2 made the structures and vibrations, from starts that learned potentials proposed, and r²SCAN+rVV10, optB88-vdW and RPBE are single points on those structures. optB88-vdW is close kin to rev-vdW-DF2, so their agreement shows little, and RPBE has no dispersion, so it binds large fragments too weakly. A star marks what is adsorbed. Each fragment is alone in its cell on a clean face, where a film that grows is crowded and rough. Energies are electronic, with no zero-point energy unless they say so. Against 9 binding energies of H, O and small molecules on Ru, Rh and Ir, derived from measurements, the mean absolute error was 0.33 eV (29% of the mean size) in rev-vdW-DF2, 0.49 (43%) in r²SCAN+rVV10, 0.33 (29%) in optB88-vdW and 0.29 (25%) in RPBE. In rev-vdW-DF2, all of them were too strong. RPBE's error is mostly that of NH₃ and two alkanes, which it binds too weakly or not at all. In rev-vdW-DF2, 7 differences between them of over 0.2 eV (0.61 on average) were 25% off, and 100% had the right sign. So rev-vdW-DF2 missed our pass mark (0.2 eV and 25%, with differences under 50% off and 85% right in sign). Trends between faces are barely tested. No measured case had a halogen, a precursor or a large ligand, or was on Mo or a compound. In all 26 whole reactions that were checked against tabulated enthalpies (of metal halides, carbonyls and RuO₄), all four methods put the way from the gaseous precursor to the film too far uphill, by a mean 1.6 to 1.9 eV a molecule (47% to 57% of the mean size). Their spread doesn't show this error, and how it's shared among the steps is unknown."], "members": [{"member": "Ni(111)", "rev-vdW-DF2": 0.57, "r²SCAN+rVV10": 0.6, "optB88-vdW": 0.65, "RPBE": 0.79}, {"member": "NiAl(100)", "rev-vdW-DF2": -0.36, "r²SCAN+rVV10": -0.26, "optB88-vdW": -0.43, "RPBE": -0.49}, {"member": "NiSi(010)", "rev-vdW-DF2": -0.89, "r²SCAN+rVV10": -0.96, "optB88-vdW": -0.87, "RPBE": -0.81}, {"member": "NiSi(111)", "rev-vdW-DF2": -0.59, "r²SCAN+rVV10": -0.64, "optB88-vdW": -0.53, "RPBE": -0.28}, {"member": "NiSi₂(111)", "rev-vdW-DF2": 0.24, "r²SCAN+rVV10": 0.19, "optB88-vdW": 0.18, "RPBE": 0.09}, {"member": "Ni₂Al₃(10-11)", "rev-vdW-DF2": -0.7, "r²SCAN+rVV10": -0.59, "optB88-vdW": -0.72, "RPBE": -0.67}], "agreement": {"margin": 0.05, "all methods but RPBE": {"on_each_member's_sign": {"agree": 6, "disagree": 0}, "on_each_pair's_order": {"agree": 14, "disagree": 0, "too_close_to_tell": 1}}, "all methods": {"on_each_member's_sign": {"agree": 6, "disagree": 0}, "on_each_pair's_order": {"agree": 13, "disagree": 1, "too_close_to_tell": 1}}, "r²SCAN+rVV10 against rev-vdW-DF2": {"on_each_member's_sign": {"agree": 6, "disagree": 0}, "on_each_pair's_order": {"agree": 14, "disagree": 0, "too_close_to_tell": 1}, "mean_difference": 0.0117, "mean_absolute_difference_as_percent_of_the_mean_size": 12.2, "mean_absolute_difference_in_changes_between_members_as_percent_of_their_mean_size": 13.8}, "optB88-vdW against rev-vdW-DF2": {"on_each_member's_sign": {"agree": 6, "disagree": 0}, "on_each_pair's_order": {"agree": 15, "disagree": 0}, "mean_difference": 0.00167, "mean_absolute_difference_as_percent_of_the_mean_size": 9.3, "mean_absolute_difference_in_changes_between_members_as_percent_of_their_mean_size": 11.1}, "RPBE against rev-vdW-DF2": {"on_each_member's_sign": {"agree": 6, "disagree": 0}, "on_each_pair's_order": {"agree": 14, "disagree": 1}, "mean_difference": 0.06, "mean_absolute_difference_as_percent_of_the_mean_size": 27.5, "mean_absolute_difference_in_changes_between_members_as_percent_of_their_mean_size": 32.9}}}, {"quantity": "the barrier, as the rise from the reactants to the highest of them, the top and the products, in eV", "methods_and_checks": ["Plane-wave PAW DFT. rev-vdW-DF2 made the structures and vibrations, from starts that learned potentials proposed, and r²SCAN+rVV10, optB88-vdW and RPBE are single points on those structures. optB88-vdW is close kin to rev-vdW-DF2, so their agreement shows little, and RPBE has no dispersion, so it binds large fragments too weakly. A star marks what is adsorbed. Each fragment is alone in its cell on a clean face, where a film that grows is crowded and rough. Energies are electronic, with no zero-point energy unless they say so. Against 15 barriers of small molecules on Ru, Rh, Ir and NiAl, derived from measurements (three are those of functionals that match molecular beams, one of them RPBE), the mean absolute error was 0.41 eV (46% of the mean size) in rev-vdW-DF2, 0.50 (55%) in r²SCAN+rVV10, 0.35 (39%) in optB88-vdW and 0.16 (18%) in RPBE. On average rev-vdW-DF2 put the 7 from the gas 0.56 eV (77%) too low, the 5 splittings on the surface 0.29 eV (31%) too low and the 3 recombinations 0.28 eV (22%) too high. In rev-vdW-DF2, 29 differences between them of over 0.2 eV (0.87 on average) were 58% off, and 86% had the right sign. So rev-vdW-DF2 missed our pass mark (0.2 eV and 25%, with differences under 50% off and 85% right in sign). RPBE met it. Trends between faces are barely tested. No measured case had a halogen, a precursor or a large ligand, or was on Mo or a silicide. In all 26 whole reactions that were checked against tabulated enthalpies (of metal halides, carbonyls and RuO₄), all four methods put the way from the gaseous precursor to the film too far uphill, by a mean 1.6 to 1.9 eV a molecule (47% to 57% of the mean size). Their spread doesn't show this error, and how it's shared among the steps is unknown."], "members": [{"member": "Ni(111)", "rev-vdW-DF2": 0.85, "r²SCAN+rVV10": 0.94, "optB88-vdW": 0.84, "RPBE": 0.92}, {"member": "NiAl(100)", "rev-vdW-DF2": 0.95, "r²SCAN+rVV10": 1.14, "optB88-vdW": 0.85, "RPBE": 0.85}, {"member": "NiSi(010)", "rev-vdW-DF2": 0.25, "r²SCAN+rVV10": 0.3, "optB88-vdW": 0.19, "RPBE": 0.08}, {"member": "NiSi(111)", "rev-vdW-DF2": 0.76, "r²SCAN+rVV10": 0.82, "optB88-vdW": 0.75, "RPBE": 0.8}, {"member": "NiSi₂(111)", "note": "On a rigid slab the saddle has no imaginary mode, so its lowest one is left out of the rates. The top moves an atom of the slab by 1.18 Å, so it doesn't simply lie on the face as that was cut. ", "r²SCAN+rVV10": 1.01, "optB88-vdW": 0.9, "RPBE": 0.95}, {"member": "Ni₂Al₃(10-11)", "note": "The saddle's mode hardly changes the reacting Ni–O distance, so it's mainly another motion, such as a turn, a slide or an approach to the slab.", "rev-vdW-DF2": 0.86, "r²SCAN+rVV10": 1.02, "optB88-vdW": 0.85, "RPBE": 0.57}]}]}